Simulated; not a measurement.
{"formula": "K3Ba2PaO6", "space_group": "C2/m", "property": "electric field gradients and quadrupole couplings", "method": {"name": "r²SCAN", "program": "dft", "known_error": "In our tests on 74 crystals, 83 quadrupole couplings of various elements lay typically 10% from the measured ones, and within 25% four times in five, though small ones can be far off."}, "notes": ["The gradients are for atoms at rest. Vzz is the tensor's principal value of largest size. A coupling is the size of eQVzz/h, for the isotope's tabulated quadrupole moment Q (Stone, IAEA, INDC(NDS)-0833, 2021). A site's number counts its element's sites in the structure's order. The gradients are calculated with harder PAW data than usual, which can change the gradients at elements other than Pa by about a tenth.", "Spin–orbit coupling is left out, which can move the gradients at and beside Pa. In our tests it moved some heavy elements' by next to nothing, and Bi's in Bi₂Se₃ by over half.", "The remaining notes are on the crystal's structure and ground state.", "Few compounds of Pa have been made, so a missing competing phase is likelier than usual.", "Where empty 5f levels set the gap, that in r²SCAN can be far narrower than a hybrid functional's, and we haven't tested it against measurement.", "With spin–orbit coupling a gap in r²SCAN is usually too narrow, so it needn't be nearer the real one than the gap without."], "caution": "Some of these results are doubtful; see the notes after them.", "values": {"sites": {"K1": {"Vzz_1e21_V_per_m2": -4.53, "asymmetry": 0.67, "isotope": "39K", "quadrupole_coupling_size_MHz": 6.61, "highest_NQR_line_MHz": 3.54}, "K2": {"Vzz_1e21_V_per_m2": -2.93, "asymmetry": 0.27, "isotope": "39K", "quadrupole_coupling_size_MHz": 4.28, "highest_NQR_line_MHz": 2.17}, "Ba": {"Vzz_1e21_V_per_m2": 17.7, "asymmetry": 0.12, "isotope": "137Ba", "quadrupole_coupling_size_MHz": 101, "highest_NQR_line_MHz": 50.6}, "Pa": {"Vzz_1e21_V_per_m2": 18.6, "asymmetry": 0.15, "Vzz_axis": "at 57° to its shortest bond (to O)"}, "O1": {"Vzz_1e21_V_per_m2": 0.57, "asymmetry": 0.95, "isotope": "17O", "quadrupole_coupling_size_MHz": 0.351, "highest_NQR_line_MHz": 0.094}, "O2": {"Vzz_1e21_V_per_m2": 0.79, "asymmetry": 0.57, "isotope": "17O", "quadrupole_coupling_size_MHz": 0.486, "highest_NQR_line_MHz": 0.138}}}, "structure": {"cell": {"a": 6.607, "b": 11.47, "c": 6.577, "beta": 109.8}, "sites": [["K", "2a", 0, 0, 0], ["K", "4g", 0, 0.3404, 0], ["Ba", "4h", 0, 0.1672, 0.5], ["Pa", "2d", 0, 0.5, 0.5], ["O", "4i", 0.285, 0, 0.694], ["O", "8j", 0.2055, 0.3606, 0.699]], "relaxed_in": "r²SCAN", "starting_structure": "a calculated one from the Alexandria database"}, "ground_state": {"method": "r²SCAN", "program": "dft", "energy_above_hull_meV_per_atom": 0, "magnetic_order": "none"}, "notes_on_the_results": {"notes": ["Where the asymmetry is near 1, Vzz's sign and axis say little."]}, "run_times": {"this_property": ["r²SCAN single point with electric field gradients (12 atoms, 192 k-points, 800 eV cutoff): 94 s on 4 vCPUs (Intel Xeon)."]}}